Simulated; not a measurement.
{"material": "ZnO with Na on 4.17% of the cation sites and compensating vacancies on 2.08% of the O sites, stress-free", "series": ["ZnO with 2n Na on cation sites and n anion vacancies, in a cell of 48 formula units, stress-free: the number n changes"], "method": "Plane-wave PAW DFT in our DFT code, with static nuclei, in a neutral periodic cell of 48 formula units, Zn46Na2O47. Structures were searched with the learned potential PET-MAD, which also proposed the steps, and relaxed on r²SCAN+rVV10's forces at the k-point (¼, ¼, ¼). Values in r²SCAN, PBEsol and LDA are each relaxed again in that functional, on its own lattice, and HSE06's are single points on the r²SCAN+rVV10 structures. Energies, gaps and charges are taken on four k-points that include Γ, after a search for lower electronic states, which also tries spin in the main method, and in the others if the gap is narrow. A gap is between the last filled and the first empty level there, a defect's included. The smooth cutoff is centred at 570 eV, or 510 eV in HSE06. The cell's size and c/a are free, and it keeps its hexagonal or cubic shape. The cations are in one fixed quasi-random arrangement. Coordinations are Hoppe's effective ones, with their weighted bond lengths. PET-MAD tried each compensating vacancy or guest anion on each site in turn, separately in each stress-free phase. The layered structure is the wurtzite's own cell, relaxed with each column's mean buckling held at zero, so it needn't be a minimum. Rock salt and zinc blende have a quasi-random arrangement of their own. Two cells' levels are lined up by the mean electrostatic potential at their O atoms. There is no vibrational, surface or interface energy.", "known_errors": ["The checks against measurements give mean differences, for r²SCAN+rVV10 unless another method is named. Our marks were set beforehand. A value's is in brackets, and changes between compositions or stresses have to be within 50% of their size, with 80% going the right way.", "The lattice constant a, against AlScN and GaScN films: 0.8% off on 13 values (mark 1%); the changes are 31% off; 9 of 9 go the right way. This met our marks.", "The ratio c/a, against AlScN, AlBN, GaScN and ZnMgO films: 0.9% off on 20 values (mark 1.5%); the changes are 33% off; 12 of 12 go the right way. This met our marks.", "The HSE06 gap, against AlScN, AlBN, AlYN and ZnMgO films: 12% off on 13 values (mark 10%); the changes are 39% off; 7 of 8 go the right way. This missed our marks.", "The dopant's share past which rock salt is lower than wurtzite, against where it first appears in films: 33% off on 4 values (mark 25%). This missed our marks. It's 49% against 35 to 40% in AlScN, 37% against 58% in ZnMgO, and 19% against 30% in AlCrN.", "Other dopants weren't checked, nor the effects of vacancies or strain.", "VASP's r²SCAN+rVV10 differs by 1% on 7 energies (of 339 meV per formula unit on average).", "In undoped crystals, on 33 energies (of 350 meV per formula unit on average), the differences from the RPA are 3% for r²SCAN+rVV10, 5% for r²SCAN, 9% for PBEsol, 6% for LDA and 4% for HSE06.", "A doped cell's stress-free phases are searched twice, the second time harder. So a lower form may remain.", "Another quasi-random arrangement of the dopants changed 36 energies between phases by 5% on average, and 27 meV per formula unit at most."], "energy_over_the_wurtzite_phase_meV_per_formula_unit": {"layered hexagonal (held flat)": {"r²SCAN+rVV10": 81.9, "r²SCAN": 94.0, "PBEsol": 98.2, "LDA": 97.4, "HSE06": 108.1, "methods_agree_on_the_sign": "yes"}, "rock salt": {"r²SCAN+rVV10": 107.3, "r²SCAN": 161.0, "PBEsol": 179.1, "LDA": 165.6, "HSE06": 221.7, "methods_agree_on_the_sign": "yes"}, "zinc blende": {"r²SCAN+rVV10": 19.3, "r²SCAN": 19.8, "PBEsol": 15.7, "LDA": 14.8, "HSE06": 24.9, "methods_agree_on_the_sign": "yes"}}, "lowest_of_these": {"r²SCAN+rVV10": "wurtzite", "r²SCAN": "wurtzite", "PBEsol": "wurtzite", "LDA": "wurtzite", "HSE06": "wurtzite"}, "changes": {"from": "ZnO, stress-free", "the layered hexagonal (held flat) phase's energy over the wurtzite phase's, in meV per formula unit": {"r²SCAN+rVV10": -25.7, "r²SCAN": -24.8, "PBEsol": -23.5, "LDA": -27.0, "HSE06": -23.1, "methods_agree_on_the_sign": "yes"}, "the rock salt phase's energy over the wurtzite phase's, in meV per formula unit": {"r²SCAN+rVV10": -44.4, "r²SCAN": -44.9, "PBEsol": -45.1, "LDA": -51.1, "HSE06": -41.7, "methods_agree_on_the_sign": "yes"}, "the zinc blende phase's energy over the wurtzite phase's, in meV per formula unit": {"r²SCAN+rVV10": 1.9, "r²SCAN": 1.8, "PBEsol": 1.7, "LDA": 1.6, "HSE06": 2.0, "methods_agree_on_the_sign": "too close to tell"}, "the wurtzite phase's gap, in eV": {"r²SCAN+rVV10": -0.07, "r²SCAN": -0.07, "PBEsol": -0.02, "LDA": -0.04, "HSE06": -0.11, "methods_agree_on_the_sign": "too close to tell"}, "the wurtzite phase's last filled and first empty levels, in eV": {"HSE06": [-0.04, -0.15]}}, "phases": {"wurtzite": {"search": "PET-MAD relaxed 91 starts, of which 91 kept this phase, and r²SCAN+rVV10 refined 18.", "r²SCAN+rVV10": {"a_A": 3.244, "c_A": 5.21, "c_over_a": 1.606, "mean_u": 0.3828, "least_and_most_buckling_of_a_column_A": [0.24, 0.7], "volume_per_cation_site_A3": 23.74, "by_element": {"Zn": {"coordination": 3.9, "bond_A": 1.962, "bader_charge_e": 1.28}, "Na": {"coordination": 3.5, "bond_A": 2.188, "bader_charge_e": 0.86}, "O": {"coordination": 3.9, "bond_A": 1.966, "bader_charge_e": -1.29}}}, "r²SCAN": {"a_A": 3.254, "c_A": 5.227}, "PBEsol": {"a_A": 3.248, "c_A": 5.229}, "LDA": {"a_A": 3.206, "c_A": 5.168}, "gap_eV": {"r²SCAN+rVV10": 1.14, "r²SCAN": 1.19, "PBEsol": 0.7, "LDA": 0.77, "HSE06": 2.46}, "lowest_sites_found": [{"what": "anion vacancy", "bonded_sites": ["Na", "Zn", "Zn", "Zn"], "nearest_dopant_A": 2.0}]}, "layered hexagonal (held flat)": {"r²SCAN+rVV10": {"a_A": 3.432, "c_A": 4.428, "c_over_a": 1.29, "mean_u": 0.5, "least_and_most_buckling_of_a_column_A": [0.0, 0.0], "volume_per_cation_site_A3": 22.58, "by_element": {"Zn": {"coordination": 4.4, "bond_A": 2.02, "bader_charge_e": 1.3}, "Na": {"coordination": 4.4, "bond_A": 2.221, "bader_charge_e": 0.85}, "O": {"coordination": 4.4, "bond_A": 2.024, "bader_charge_e": -1.31}}}, "r²SCAN": {"a_A": 3.439, "c_A": 4.453}, "PBEsol": {"a_A": 3.431, "c_A": 4.467}, "LDA": {"a_A": 3.391, "c_A": 4.402}, "gap_eV": {"r²SCAN+rVV10": 1.22, "r²SCAN": 1.28, "PBEsol": 0.78, "LDA": 0.87, "HSE06": 2.48}, "last_filled_and_first_empty_levels'_shifts_from_the_wurtzite_phase_eV": {"HSE06": [-0.04, -0.02]}}, "rock salt": {"search": "PET-MAD relaxed 91 starts, of which 91 kept this phase, and r²SCAN+rVV10 refined 5.", "r²SCAN+rVV10": {"a_A": 4.263, "volume_per_cation_site_A3": 19.37, "by_element": {"Zn": {"coordination": 5.8, "bond_A": 2.119, "bader_charge_e": 1.32}, "Na": {"coordination": 6.0, "bond_A": 2.26, "bader_charge_e": 0.85}, "O": {"coordination": 5.9, "bond_A": 2.123, "bader_charge_e": -1.33}}}, "r²SCAN": {"a_A": 4.277}, "PBEsol": {"a_A": 4.275}, "LDA": {"a_A": 4.221}, "gap_eV": {"r²SCAN+rVV10": 1.28, "r²SCAN": 1.3, "PBEsol": 0.7, "LDA": 0.88, "HSE06": 2.41}, "last_filled_and_first_empty_levels'_shifts_from_the_wurtzite_phase_eV": {"HSE06": [0.06, 0.02]}, "lowest_sites_found": [{"what": "anion vacancy", "bonded_sites": ["Zn", "Zn", "Zn", "Zn", "Zn", "Zn"], "nearest_dopant_A": 4.8}]}, "zinc blende": {"search": "PET-MAD relaxed 91 starts, of which 91 kept this phase, and r²SCAN+rVV10 refined 11.", "r²SCAN+rVV10": {"a_A": 4.56, "volume_per_cation_site_A3": 23.71, "by_element": {"Zn": {"coordination": 3.9, "bond_A": 1.961, "bader_charge_e": 1.27}, "Na": {"coordination": 3.5, "bond_A": 2.183, "bader_charge_e": 0.86}, "O": {"coordination": 3.9, "bond_A": 1.964, "bader_charge_e": -1.28}}}, "r²SCAN": {"a_A": 4.575}, "PBEsol": {"a_A": 4.57}, "LDA": {"a_A": 4.512}, "gap_eV": {"r²SCAN+rVV10": 1.04, "r²SCAN": 1.09, "PBEsol": 0.6, "LDA": 0.67, "HSE06": 2.33}, "last_filled_and_first_empty_levels'_shifts_from_the_wurtzite_phase_eV": {"HSE06": [0.01, -0.11]}, "lowest_sites_found": [{"what": "anion vacancy", "bonded_sites": ["Na", "Zn", "Zn", "Zn"], "nearest_dopant_A": 2.0}]}}, "r²SCAN+rVV10_structure_of_the_wurtzite_phase": {"cell_A": [[9.732, 0.0, 0.0], [0.0, 11.237, 0.0], [0.0, 0.0, 10.42]], "fractional_positions": {"Zn": "0.0000 0.0005 0.9998; 0.1660 0.2500 0.9978; 0.0016 0.1670 0.2519; 0.1630 0.4127 0.2513; 0.0032 0.9997 0.4997; 0.1688 0.2510 0.5001; 0.0021 0.1656 0.7485; 0.1661 0.4157 0.7514; 0.0004 0.4996 0.0014; 0.1663 0.7485 0.0001; 0.9918 0.6689 0.2497; 0.1647 0.9164 0.2504; 0.9988 0.4986 0.5002; 0.1613 0.7508 0.5035; 0.0004 0.6646 0.7510; 0.1666 0.9162 0.7534; 0.3322 0.0010 0.9951; 0.5023 0.2499 0.0002; 0.3304 0.1713 0.2493; 0.5043 0.4124 0.2520; 0.5008 0.2491 0.4998; 0.3339 0.1680 0.7519; 0.5020 0.4141 0.7512; 0.3350 0.4969 0.0012; 0.5032 0.7478 0.9463; 0.2931 0.6453 0.2708; 0.4999 0.9554 0.2625; 0.3364 0.4935 0.5036; 0.5028 0.7475 0.5100; 0.3283 0.6624 0.7469; 0.5021 0.9231 0.7504; 0.6715 0.0016 0.0000; 0.8358 0.2495 0.0001; 0.6721 0.1724 0.2505; 0.8324 0.4188 0.2492; 0.6707 0.9979 0.5004; 0.8346 0.2479 0.4999; 0.6684 0.1671 0.7496; 0.8365 0.4135 0.7506; 0.6692 0.4966 0.0010; 0.8370 0.7518 0.9993; 0.8388 0.9192 0.2521; 0.6705 0.4972 0.5010; 0.8346 0.7505 0.4989; 0.6755 0.6618 0.7411; 0.8362 0.9172 0.7486", "Na": "0.3336 0.9990 0.5042; 0.6549 0.6744 0.2520", "O": "0.0025 0.0036 0.1881; 0.1648 0.2510 0.1868; 0.0021 0.1670 0.4412; 0.1670 0.4195 0.4400; 0.0024 0.9997 0.6901; 0.1677 0.2508 0.6905; 0.0010 0.1663 0.9381; 0.1675 0.4175 0.9411; 0.0017 0.5017 0.1911; 0.1689 0.7483 0.1894; 0.9996 0.6634 0.4391; 0.1532 0.9072 0.4337; 0.0011 0.4990 0.6901; 0.1663 0.7492 0.6924; 0.0018 0.6650 0.9398; 0.1657 0.9143 0.9445; 0.3316 0.0008 0.1877; 0.5016 0.2466 0.1890; 0.3343 0.1814 0.4333; 0.5031 0.4169 0.4412; 0.3332 0.0003 0.7139; 0.5015 0.2487 0.6903; 0.3344 0.1688 0.9433; 0.5003 0.4162 0.9401; 0.3350 0.4975 0.1921; 0.3342 0.6648 0.4477; 0.5180 0.9035 0.4320; 0.3346 0.4972 0.6922; 0.5004 0.7499 0.7051; 0.3333 0.6640 0.9414; 0.5035 0.9166 0.9470; 0.6711 0.0034 0.1895; 0.8377 0.2509 0.1895; 0.6676 0.1648 0.4400; 0.8351 0.4134 0.4394; 0.6689 0.0002 0.6900; 0.8352 0.2481 0.6895; 0.6686 0.1671 0.9395; 0.8366 0.4153 0.9395; 0.6654 0.4900 0.1860; 0.8423 0.7599 0.1842; 0.6677 0.6642 0.4630; 0.8362 0.9169 0.4409; 0.6691 0.4948 0.6930; 0.8381 0.7511 0.6912; 0.6720 0.6639 0.9380; 0.8344 0.9179 0.9375"}}, "run_times": ["one phase's search with PET-MAD, and its r²SCAN+rVV10 relaxations in our DFT code, 6 runs (95 atoms): 177 to 858 s each on 8 vCPUs (AMD EPYC 9755, Intel Xeon).", "one route's r²SCAN+rVV10 relaxations and elastic bands in our DFT code, with starts and steps from PET-MAD (95 atoms): 599 s on 8 vCPUs (AMD EPYC 9755).", "r²SCAN+rVV10 single points in our DFT code, with a search for lower electronic states and Bader charges (95 atoms): 585 s on 8 vCPUs (AMD EPYC 9755).", "the phases, bands and saddle relaxed again in r²SCAN, in our DFT code, with steps from PET-MAD (95 atoms): 470 s on 8 vCPUs (AMD EPYC 9755).", "r²SCAN single points in our DFT code, with a search for lower electronic states (95 atoms): 133 s on 8 vCPUs (AMD EPYC 9755).", "the phases, bands and saddle relaxed again in PBEsol, in our DFT code, with steps from PET-MAD (95 atoms): 335 s on 8 vCPUs (AMD EPYC 9755).", "PBEsol single points in our DFT code, with a search for lower electronic states (95 atoms): 371 s on 8 vCPUs (AMD EPYC 9755).", "the phases, bands and saddle relaxed again in LDA, in our DFT code, with steps from PET-MAD (95 atoms): 382 s on 8 vCPUs (AMD EPYC 9755).", "LDA single points in our DFT code, with a search for lower electronic states (95 atoms): 196 s on 8 vCPUs (AMD EPYC 9755).", "HSE06 single points in our DFT code, with a search for lower electronic states (95 atoms): 39 s on one H100."]}